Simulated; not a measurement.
{"formula": "AgPb2Br5", "space_group": "C2/c", "property": "band gap", "method": {"name": "HSE06, without phonons or spin–orbit coupling, but for the values that name the coupling", "program": "dft", "known_error": "In our tests on ten halides of Tl or Pb, HSE06 without spin–orbit coupling missed the measured gap by 0.3 eV on average, either way."}, "notes": ["The change that spin–orbit coupling makes to the gap is from HSE06 made self-consistent with it.", "In our tests on five halides of Tl or Pb, HSE06's gap with the coupling was 0.4 to 1.0 eV narrower than the measured one.", "Coordinates of k are in the reciprocal axes of the conventional cell."], "values": {"band_gap_eV": 3.01, "gap_type": "direct", "valence_top_at": "zone-boundary point k = (1, 0, 0)", "conduction_bottom_at": "zone-boundary point k = (1, 0, 0)", "least_direct_gap_eV": 3.01, "band_gap_with_spin_orbit_eV": 2.41, "gap_type_with_spin_orbit": "indirect", "least_direct_gap_with_spin_orbit_eV": 2.44}, "structure": {"cell": {"a": 16.569, "b": 7.035, "c": 7.978, "beta": 96.23}, "sites": [["Ag", "4c", 0.25, 0.25, 0], ["Pb", "8f", 0.1041, 0.231, 0.566], ["Br", "4e", 0, 0.0761, 0.25], ["Br", "8f", 0.0873, 0.3811, 0.9235], ["Br", "8f", 0.2212, 0.0876, 0.3176]], "relaxed_in": "r²SCAN+rVV10", "starting_structure": "a measured one from the Crystallography Open Database"}, "ground_state": {"method": "r²SCAN+rVV10", "program": "dft", "energy_above_hull_meV_per_atom": 0, "band_gap_eV": 2.31, "band_gap_with_spin_orbit_eV": 1.71, "magnetic_order": "none"}, "run_times": {"this_property": ["HSE06 single point with band energies (16 atoms, 30 k-points, bands at 7 k-points): 27 s on 32 vCPUs (AMD EPYC).", "HSE06 single point with band energies (16 atoms, 9 k-points, bands at 2 k-points): 21 s on 16 vCPUs (AMD EPYC).", "HSE06+SOC single point with band energies (16 atoms, 9 k-points, bands at 2 k-points): 83 s on 32 vCPUs (AMD EPYC).", "Together these used 64 vCPU-minutes."]}}